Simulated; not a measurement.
{"formula": "Na3CrCl6", "space_group": "P-31c", "property": "Bader charges", "method": {"name": "r²SCAN+U (U = 1 eV on Cr), with Bader's analysis of the density", "program": "our DFT code", "known_error": "In our tests on over 100 crystals, our DFT code's and VASP's mean charges of an element differed by 0.01 e in the median, and by about 0.3 e at most, in perchlorates, where our DFT code's match a calculation with all the electrons."}, "notes": ["A Bader charge is not an oxidation state: in a salt it's usually smaller, and in an alloy it also counts how the atoms share the space.", "Our own script averages the atoms' charges, and gives any maximum of the density on a bond between two like atoms of a non-metal or metalloid to those atoms.", "The remaining notes are on the crystal's structure and ground state.", "In our tests on five chlorides and bromides, the gap in r²SCAN with a U was up to 1.5 eV too narrow.", "r²SCAN+U can choose the wrong magnetic order, or give one to a crystal that really has none."], "caution": "The crystal's structure or ground state is in some doubt; see the notes after the results.", "values": {"mean_charges_e": {"Na": 0.89, "Cr": 1.68, "Cl": -0.72}, "mean_basin_volumes_Å3": {"Na": 9.4, "Cr": 9.2, "Cl": 33.2}}, "structure": {"cell": {"a": 6.801, "c": 12.055}, "sites": [["Na", "2a", 0, 0, 0.25], ["Na", "4f", "1/3", "2/3", 0.5408], ["Cr", "2c", "1/3", "2/3", 0.25], ["Cl", "12i", 0.0562, 0.379, 0.1344]], "relaxed_in": "r²SCAN+U (U = 1 eV on Cr)", "starting_structure": "a calculated one from the Materials Project"}, "ground_state": {"method": "r²SCAN+U", "program": "our DFT code", "energy_above_hull_meV_per_atom": 2, "magnetic_order": "ferromagnetic", "kind_of_order_is_decided_in_this_method": false}, "notes_on_the_results": {"notes": ["The remaining notes are on the crystal's structure and ground state.", "The magnetic order is undecided, since the lowest states are too close to rank with confidence.", "The gap depends on the order: in r²SCAN+U and on the same k-points, another state, with opposed spins and no net moment, has a gap that is 0.05 eV wider."]}, "run_times": {"this_property": ["Our DFT code, r²SCAN+U single point with Bader charges (20 atoms, 108 k-points, spin-polarised): 23 s on 16 vCPUs (AMD EPYC)."]}}